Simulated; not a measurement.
{"formula": "BaSe3", "space_group": "P-42_1m", "property": "point defect", "of": {"defect": "N on Se's site", "site": ["Se", "2c", 0, 0.5, 0.1713]}, "method": {"name": "HSE06 supercell at one k-point, with the atoms held where r²SCAN+rVV10 left them after a search in PBEsol, and corrected for its size", "program": "VASP 6.6.1, with our DFT code for the band gap and the permittivities, and pydefect 0.10.1 for the correction", "known_error": "Only two deep acceptors' levels were checked, which were 0.06 and 0.13 eV deeper than measured."}, "notes": ["Only the nearest neighbours are listed, so longer bonds may be left out.", "The remaining notes are on the crystal's structure and ground state.", "The gap in r²SCAN+rVV10 is typically 20 to 30% too narrow, by our tests."], "caution": "Some of these results are doubtful; see the notes after them.", "structure": {"cell": {"a": 7.297, "c": 4.233}, "sites": [["Ba", "2a", 0, 0, 0], ["Se", "2c", 0, 0.5, 0.1713], ["Se", "4e", 0.1917, 0.6917, 0.4848]], "relaxed_in": "r²SCAN+rVV10", "starting_structure": "a measured one from the Crystallography Open Database"}, "values": {"host_band_gap_eV": 1.91, "stable_charges": [1, 0, -1], "transition_levels": [{"charges": "+1/0", "above_valence_band_eV": 0.2, "below_conduction_band_eV": 1.72}, {"charges": "0/-1", "above_valence_band_eV": 1.19, "below_conduction_band_eV": 0.72}]}, "ground_state": {"method": "r²SCAN+rVV10", "program": "our DFT code", "energy_above_hull_meV_per_atom": 0, "magnetic_order": "none"}, "notes_on_the_results": {"notes": ["Charges from +1 to −1 were calculated, in a supercell of 48 atoms whose images lie 10.3 Å apart. There, at one mean-value k-point, away from Γ, VASP relaxed ten defect structures with PBEsol, and then, with r²SCAN+rVV10, the best at each charge that the defect held. A relaxation stops, often at its first step in the second functional, once it is predicted to gain under 4 meV more in the first or 8 meV in the second, and that gain is counted. One that runs out of steps may have up to 50 meV left. The size correction (after Kumagai and Oba) uses a static permittivity of 12.3 to 13.9 by axis. Of two sites it is on the one that is lowest at a charge of −1, by 0.21 eV in PBEsol. Its other charges were started only there, and on another site its levels may differ.", "VASP then ran HSE06 on four of the defect's structures and on the perfect cell, with the atoms held. Those are the states that were stable in r²SCAN or might become so, and the hybrid hasn't tested any other charge. The valence-band top is the perfect cell's highest level, moved by r²SCAN's step from its k-point to the true top, and the gap of 1.9 eV is HSE06's by our DFT code.", "As the Fermi level rises through the gap, the defect's charge goes from +1 to 0, then −1. (+1/0) lies 0.20 eV above the valence-band top and 1.72 eV below the conduction-band bottom. (0/−1) lies 1.19 eV above the valence-band top and 0.72 eV below the conduction-band bottom.", "Counting from the valence-band top, the study from r²SCAN+rVV10's energies, in the same gap, has (+1/0) at 0.30 eV; (0/−1) at 1.13 eV.", "At a charge of −1, it has 3 Se at 1.92 to 2.12 Å, where Se had 2 Se at 2.38 Å, and lies 1.1 Å off the site. At a charge of 0, with one unpaired electron and 65% of the atoms' spin on one N, it has 2 Se at 1.86 Å, where Se had 2 Se at 2.38 Å, and lies 1.1 Å off the site. At a charge of +1, it has 2 Se at 1.81 to 1.83 Å, where Se had 2 Se at 2.38 Å, and lies 1.0 Å off the site, and one Se atom has moved 0.9 Å towards the defect's site.", "The remaining notes are on the crystal's structure and ground state.", "Learned potentials relaxed some other structures of this formula and put them higher, and DFT didn't calculate them, so one may still be lower."]}, "run_times": {"this_property": ["Our DFT code, r²SCAN single point, 2 runs (8 atoms): 6 s (48 k-points) and 14 s (160 k-points) on 4 vCPUs (Intel Xeon 6975P-C).", "Our DFT code, r²SCAN single point with band energies, 5 runs (8 atoms): from 6 s (48 k-points, bands at 6 k-points) to 34 s (48 k-points, bands at 47 k-points) on 4 vCPUs, summing to 68 s.", "Our DFT code, HSE06 single point with band energies (8 atoms, 64 k-points, bands at 1 k-point): 53 s on 16 vCPUs (AMD EPYC).", "Our DFT code, r²SCAN DFPT Γ-point phonons, permittivity and Born charges with their ground state (8 atoms, 90 k-points, further k-points of its own for the field's response): 52 s on 16 vCPUs (AMD EPYC).", "pydefect, finite-size charge corrections, 21 runs: 2 to 3 s each on 4 vCPUs, summing to 49 s.", "Its runs, timed or not, include those on the perfect crystal, and the semilocal search for the defect's structures."]}}